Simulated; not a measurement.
{"formula": "NpPd2Si2", "space_group": "I4/mmm", "property": "surface energy and work function", "of": {"face": "(1 0 1)", "terminations": ["Pd, with Si at 0.51 Å beneath it as cut", "Np, with Pd at 0.96 Å beneath it as cut"]}, "method": {"name": "r²SCAN on a slab", "program": "dft", "known_error": "In our r²SCAN tests on four faces of Fe and Ni, work functions were 0.25 to 1.0 eV too low, and Fe's mean surface energy matched measurement; other magnets' are untested."}, "notes": ["The slab was started in the crystal's magnetic order, and no other was tried at the face.", "Its f electrons can settle in other orbitals than the crystal's, which isn't checked directly. In our tests that moved a metal's surface energy by about 0.1 J/m², and made an oxide's far too high.", "The surface stress is rough: in our test on one face of a metal, it went from 0.8 to 1.9 N/m with the mesh and the thickness.", "The moments are sizes, for each element's outermost atoms, however deep those lie. Each is within a sphere whose radius is about 0.4 of its atom's shortest bond, so a change in that bond at the face changes the value by that alone.", "The cut breaks 17.6 Np–Pd (3.24 to 3.28 Å), 17.6 Np–Si (3.15 to 3.18 Å), 8.8 Pd–Pd (2.95 Å) and 8.8 Pd–Si (2.48 Å) bonds per nm², for the two new faces together.", "The slab's two sides differ, so its energy and stress are their means, and any pair of numbers is in the order of the terminations.", "The slab is bare and stoichiometric. A learned potential (PET-OMat) chose its cut and starting positions, from which r²SCAN relaxed it, with its middle held. A reconstruction may have been missed, and no other thickness was tried.", "The values leave out spin–orbit coupling.", "The remaining notes are on the crystal's structure and ground state.", "A partly filled 5f shell has several states in r²SCAN, and a calculation can end in one that is up to 0.1 eV per atom above the lowest, with another gap and another ranking of the magnetic orders. In our tests, r²SCAN's volumes for metals with moments on uranium, plutonium or americium ran from 6% too small to 15% too large.", "The ground state's moments on neptunium are the spins alone, without the orbital moments that spin–orbit coupling brings. The real moments on neptunium, and their order, may be quite different, and in many such metals they vanish.", "DFT can miss strong correlation in the 5f bands of neptunium, so the real states at the Fermi level may be quite different.", "r²SCAN can give a metal moments that are too large, or that the real one lacks, and can choose the wrong order."], "caution": "Some of these results are doubtful; see the notes after them.", "structure": {"cell": {"a": 4.161, "c": 10.06}, "sites": [["Np", "2a", 0, 0, 0], ["Pd", "4d", 0, 0.5, 0.25], ["Si", "4e", 0, 0, 0.3836]], "relaxed_in": "r²SCAN", "starting_structure": "a calculated one from the Materials Project", "slab": {"atoms": 20, "thickness_A": 15.3, "surface_cell": {"a": 4.16, "b": 5.85, "gamma": 110.8}}}, "values": {"mean_surface_energy_J_per_m2": 1.61, "work_function_eV": [4.82, 2.37], "mean_tensile_surface_stress_averaged_over_directions_N_per_m": 0.9, "outer_atoms_move_out_from_slab_middle_A": [{"Pd": -0.27}, {"Np": -0.24}], "moment_within_spheres_of_topmost_atoms_μB": [{"Np": 3.63}, {"Np": 3.82}], "their_moment_within_spheres_in_the_crystal_μB": [{"Np": 3.72}, {"Np": 3.72}]}, "ground_state": {"method": "r²SCAN", "program": "dft", "energy_above_hull_meV_per_atom": 0, "magnetic_order": "antiferromagnetic"}, "notes_on_the_results": {"notes": ["The final run lies 0.04 J/m² below the end of the relaxation, so it may be in another state of its spins or orbitals, in which the atoms weren't relaxed.", "The final run leaves forces of up to 0.18 eV/Å, so the moves are rough.", "Another cut of this face gives 1.62 J/m².", "The remaining notes are on the crystal's structure and ground state.", "Learned potentials relaxed some other structures of this formula and put them higher, and DFT didn't calculate them, so one may still be lower.", "In its magnetic order, a distortion strains the crystal by up to 0.7%, which is averaged out in the structure that is given."]}, "run_times": {"this_property": ["The learned potential PET-OMat, first guess at the structure, which DFT may not use (10 atoms): 9 s on 4 vCPUs (Intel Xeon).", "The learned potential PET-OMat, screening and relaxations of candidate slabs, 4 runs (at most 96 atoms): from 48 s (1 face) to 1.9 min (12 faces) on 16 vCPUs, summing to 4.7 min.", "r²SCAN relaxation in a fixed cell, 3 runs (spin-polarised, cell with vacuum): from 25 min (20 atoms, 45 k-points, 5 steps) to 46 min (40 atoms, 36 k-points, 4 steps) on 16 vCPUs (Intel Xeon), summing to 1.7 h.", "r²SCAN relaxation in a fixed cell, 3 runs (spin-polarised, cell with vacuum): from 26 min (30 atoms, 45 k-points, 4 steps) to 3.9 h (60 atoms, 25 k-points, 5 steps) on 32 vCPUs (AMD EPYC), summing to 7.3 h.", "r²SCAN single point, with its SCF unconverged, 5 runs (spin-polarised): from 19 min (10 atoms, 1,183 k-points) to 33 min (30 atoms, 91 k-points, cell with vacuum) on 16 vCPUs (Intel Xeon), summing to 2.2 h.", "r²SCAN single point, with its SCF unconverged, 4 runs (60 atoms, spin-polarised, cell with vacuum): from 74 min to 2.0 h (both of those: 52 k-points) on 32 vCPUs, summing to 7.0 h.", "r²SCAN single point, 7 runs (spin-polarised): from 10 min (10 atoms, 1,521 k-points) to 30 min (20 atoms, 585 k-points) on 32 vCPUs (AMD EPYC), summing to 2.2 h.", "r²SCAN single point (10 atoms, 1,183 k-points, spin-polarised): 6.3 min on 16 vCPUs (AMD EPYC).", "r²SCAN relaxation in a fixed cell, with its SCF unconverged, 3 runs (spin-polarised, cell with vacuum): from 12 min (30 atoms, 45 k-points) to 1.7 h (60 atoms, 27 k-points) on 16 vCPUs, summing to 2.8 h.", "r²SCAN single point, out of memory, 2 runs (60 atoms, spin-polarised, cell with vacuum): 3 s (49 k-points) and 4 s (52 k-points) on 32 vCPUs (Intel Xeon).", "Together these used 639 vCPU-hours.", "These runs were for 6 cuts of its faces together."]}}